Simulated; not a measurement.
{"formula": "Tl5AgI6", "space_group": "C2/m", "property": "electric field gradients and quadrupole couplings", "method": {"name": "r²SCAN+rVV10", "program": "dft", "known_error": "In our tests on 74 crystals, 83 quadrupole couplings of various elements lay typically 10% from the measured ones, and within 25% four times in five, though small ones can be far off."}, "notes": ["The gradients are for atoms at rest. Vzz is the tensor's principal value of largest size. A coupling is the size of eQVzz/h, for the isotope's tabulated quadrupole moment Q (Stone, IAEA, INDC(NDS)-0833, 2021). A site's number counts its element's sites in the structure's order.", "Spin–orbit coupling is left out, which can move the gradients at and beside Tl and I. In our tests it moved some heavy elements' by next to nothing, and Bi's in Bi₂Se₃ by over half.", "We haven't compared a gradient at Tl1, Tl2 and Tl3 with measurement, so the known error doesn't cover it.", "The remaining notes are on the crystal's structure and ground state.", "r²SCAN+rVV10 puts Cu's and Ag's filled d levels too high, so such a compound's gap is typically 1 to 2 eV too narrow, and can close.", "With spin–orbit coupling a gap in r²SCAN+rVV10 is usually too narrow, so it needn't be nearer the real one than the gap without."], "caution": "Some of these results are doubtful; see the notes after them.", "structure": {"cell": {"a": 8.437, "b": 14.087, "c": 8.321, "beta": 108.89}, "sites": [["Tl", "2a", 0, 0, 0], ["Tl", "4g", 0, 0.318, 0], ["Tl", "4h", 0, 0.1588, 0.5], ["Ag", "2d", 0, 0.5, 0.5], ["I", "4i", 0.2791, 0, 0.7595], ["I", "8j", 0.2206, 0.3488, 0.7222]], "relaxed_in": "r²SCAN+rVV10", "starting_structure": "a calculated one from the Alexandria database"}, "values": {"sites": {"Tl1": {"Vzz_1e21_V_per_m2": -5.9, "asymmetry": 0.06}, "Tl2": {"Vzz_1e21_V_per_m2": 2.63, "asymmetry": 0.91}, "Tl3": {"Vzz_1e21_V_per_m2": 2.23, "asymmetry": 0.83}, "Ag": {"Vzz_1e21_V_per_m2": 3.93, "asymmetry": 0.05}, "I1": {"Vzz_1e21_V_per_m2": 1.12, "asymmetry": 0.96, "Vzz_axis": "along b", "isotope": "127I", "quadrupole_coupling_size_MHz": 18.6, "highest_NQR_line_MHz": 4.96}, "I2": {"Vzz_1e21_V_per_m2": 6.7, "asymmetry": 0.51, "Vzz_axis": "towards a neighbouring Ag", "isotope": "127I", "quadrupole_coupling_size_MHz": 111, "highest_NQR_line_MHz": 32.0}}}, "ground_state": {"method": "r²SCAN+rVV10", "program": "dft", "energy_above_hull_meV_per_atom": 43, "magnetic_order": "none"}, "notes_on_the_results": {"notes": ["By Löwdin's projections, I1's p orbital along the axis of Vzz holds 1.73 electrons, and the two across it 1.77 each on average; I2's p orbital along the axis of Vzz holds 1.77 electrons, and the two across it 1.75 each on average. These counts move charge from anions to cations, so they compare only between sites with like neighbours, and to about 0.03 electron. In our tests an imbalance of under 0.2 electron followed the gradient poorly.", "Where the asymmetry is near 1, Vzz's sign and axis say little."]}, "run_times": {"this_property": ["r²SCAN+rVV10 single point with electric field gradients (12 atoms, 84 k-points): 15 s on 16 vCPUs (Intel Xeon).", "r²SCAN+rVV10 single point (12 atoms, 84 k-points): 32 s on 16 vCPUs (Intel Xeon).", "Together these used 13 vCPU-minutes."]}}